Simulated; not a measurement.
{"formula": "Y2Cu3", "space_group": "Cmcm", "property": "relaxed structure and formation energy", "method": {"name": "r²SCAN", "program": "dft", "known_error": "On alloys and other crystals with few anions or none in our tests, it missed measured formation enthalpies by 0.05 eV per atom and volumes by 1.5% on average. Its competing phases and elements may have used any of our builds. Put on one zero, their energies agreed within 0.13 meV per atom in nine of ten, but about one magnetic run in fifty ended in another state."}, "notes": ["A learned potential took the relaxation's first steps, and DFT finished it. No distortion of lower symmetry was looked for, except any that an order of spins or orbitals brings, so the crystal may be unstable against one.", "The hull is built from a list of measured and predicted phases of these elements, in the same method. Most of those were relaxed by a learned potential and then loosely by DFT, which in a few left the potential's cell as it was.", "In our tests the cohesive energies of 22 transition metals missed by 0.4 eV per atom on average, and a compound carries its elements' errors in proportion.", "The states at the Fermi level are averaged over about 0.1 eV.", "A label such as Y1 counts that element's sites, in the structure's order.", "The formation energy is relative to hcp Y (ferromagnetic in r²SCAN, unlike the real metal; the moments lower that metal by about 40 meV per Y atom) and fcc Cu.", "Our list of phases has no other structure of this formula, so none was compared."], "structure": {"cell": {"a": 3.651, "b": 25.572, "c": 4.204}, "sites": [["Y", "4c", 0, 0.0701, 0.25], ["Y", "4c", 0, 0.7977, 0.25], ["Cu", "4c", 0, 0.3835, 0.25], ["Cu", "4c", 0, 0.4771, 0.25], ["Cu", "4c", 0, 0.6699, 0.25]], "relaxed_in": "r²SCAN", "before_relaxation": {"source": "a calculated one from the Alexandria database", "space_group": "Cmcm", "cell": {"a": 3.665, "b": 25.449, "c": 4.282}, "sites": [["Y", "4c", 0, 0.0709, 0.25], ["Y", "4c", 0, 0.7963, 0.25], ["Cu", "4c", 0, 0.3826, 0.25], ["Cu", "4c", 0, 0.4773, 0.25], ["Cu", "4c", 0, 0.6708, 0.25]]}}, "values": {"formation_energy_eV_per_atom": -0.228, "energy_above_hull_meV_per_atom": 16, "cohesive_energy_eV_per_atom": 4.21, "band_gap_eV": 0.0, "states_at_fermi_level_per_eV_per_atom": 0.6, "unenhanced_sommerfeld_coefficient_mJ_per_K2_per_mol_of_atoms": 1.42, "density_g_per_cm3": 6.24, "volume_Å3_per_atom": 19.62, "magnetic_order": "none", "dimensions_of_bonding": 3, "is_polar": false, "nearest_neighbours_Å": {"Cu–Cu": 2.39, "Y–Cu": 2.85}, "neighbours": {"Y1": "12 Cu (2 at 3.00, 8 at 3.03 and 2 at 3.14 Å) and 2 Y at 3.65 Å", "Y2": "7 Cu (2 at 2.85, 4 at 2.90 and 1 at 3.27 Å) and 6 Y (2 at 3.65 and 4 at 3.70 Å)", "Cu1": "3 Cu (1 at 2.39 and 2 at 2.51 Å) and 6 Y (2 at 2.85 and 4 at 3.03 Å)", "Cu2": "3 Cu (1 at 2.39 and 2 at 2.41 Å) and 6 Y (2 at 3.00 and 4 at 3.03 Å)", "Cu3": "2 Cu at 2.51 Å (114° apart) and 7 Y (4 at 2.90, 2 at 3.14 and 1 at 3.27 Å)"}, "lowest_mixture_of_other_formulas": [{"formula": "YCu2", "space_group": "Imma", "share_of_atoms": 0.6, "formation_energy_eV_per_atom": -0.244, "structure_is_from": "the Materials Project"}, {"formula": "YCu", "space_group": "Pnma", "share_of_atoms": 0.4, "formation_energy_eV_per_atom": -0.242, "structure_is_from": "the Materials Project"}], "energy_above_that_mixture_meV_per_atom": 16}, "notes_on_the_results": {"notes": ["The relaxed crystal is itself among the listed phases, one from Alexandria.", "No lower state came from starting with parallel or opposed spins."]}, "run_times": {"relaxation_and_ground_state": ["The learned potential PET-MAD, first guess at the structure, which DFT may not use (10 atoms): 9 s on 4 vCPUs (AMD EPYC).", "r²SCAN single point, 11 runs: from 9 s (10 atoms, 200 k-points, light settings) to 2.5 min (20 atoms, 100 k-points, spin-polarised, light settings) on 4 vCPUs, summing to 7.8 min.", "r²SCAN relaxation, 2 runs (10 atoms): 33 s (540 k-points, 4 steps) and 58 s (200 k-points, 5 steps) on 4 vCPUs (Intel Xeon).", "r²SCAN single point with band energies (10 atoms, 384 k-points, bands at 239 k-points): 21 s on 16 vCPUs (AMD EPYC).", "Together these used 44 vCPU-minutes."]}}